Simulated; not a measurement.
{"formula": "CaF2", "space_group": "Pnma", "property": "spin–orbit splittings at the band edges", "method": {"name": "r²SCAN with spin–orbit coupling", "program": "dft", "known_error": "In our tests on 11 semiconductors with no atom heavier than tellurium, r²SCAN's split-off energies were typically 5% under the measured ones (in Carrier and Wei, arXiv:cond-mat/0403409), while its gaps are usually too narrow, and its spin splittings have had only one test against measurement (Sakano et al., arXiv:1205.3005)."}, "notes": ["The bands, and so the gap, were made self-consistent with spin–orbit coupling, with no atom moved.", "The crystal has an inversion, which with time reversal keeps every level twofold, so no band's spins are split.", "The remaining notes are on the crystal's structure and ground state.", "A real form can lie above another if it is made at high pressure or temperature. DFT can also misrank two forms, as r²SCAN puts rutile above anatase, and hcp Co above bcc.", "The gap of a halide in r²SCAN is typically 25 to 35% too narrow, by our tests."], "caution": "Some of these results are doubtful; see the notes after them.", "values": {"r²SCAN_gap_without_the_coupling_eV": 8.73, "r²SCAN_gap_with_the_coupling_eV": 8.72, "valence_top_at": "Γ", "conduction_bottom_at": "Γ", "valence_spin_splitting_meV": 0, "valence_spin_splitting_coefficient_α_eV_Å": 0, "conduction_spin_splitting_meV": 0, "conduction_spin_splitting_coefficient_α_eV_Å": 0}, "measured": ["Measured on CaF2 (Fm-3m): band gap 12.0 eV (approximate value).", "Measured on CaF2 (Fm-3m): band gap 12.1 eV (bulk).", "Measured on CaF2 (fluorite, Fm-3m): band gap 12.2 eV (low temperature)."], "structure": {"cell": {"a": 5.927, "b": 3.563, "c": 6.972}, "sites": [["Ca", "4c", 0.2492, 0.25, 0.111], ["F", "4c", 0.3573, 0.25, 0.426], ["F", "4c", 0.479, 0.25, 0.8355]], "relaxed_in": "r²SCAN", "starting_structure": "a calculated one from the Materials Project"}, "ground_state": {"method": "r²SCAN", "program": "dft", "energy_above_hull_meV_per_atom": 35, "magnetic_order": "none"}, "notes_on_the_results": {"notes": ["Without the coupling, the valence edge at Γ has three levels within 79 meV. With it, the second pair of levels there lies 65 meV lower than the first, and the third 119 meV lower. The closest fit to one threefold level has a split-off energy of 68 meV. That doesn't count as a value, since without the coupling another level lies only 197 meV beyond them, and may be among those pairs.", "Without the coupling, the conduction edge isn't a threefold level that lies clear of the other bands, so it gets no split-off energy.", "The remaining notes are on the crystal's structure and ground state.", "The crystal lies 35 meV per atom above another structure of this formula, a measured one (COD 2300449) in space group Fm-3m."]}, "run_times": {"this_property": ["r²SCAN+SOC single point with band energies (12 atoms, 60 k-points, with a search for the band edges over many further k-points): 7 s on 16 vCPUs (AMD EPYC)."]}}